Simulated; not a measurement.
{"formula": "KEuSiS4", "space_group": "P2_1", "property": "relaxed structure and ground state", "method": {"name": "r²SCAN", "program": "VASP 6.6.1", "in_general": "The crystal is relaxed with density functional theory in VASP, a plane-wave PAW code, using r²SCAN, a meta-GGA functional, with spin. DFT starts from a learned potential's guess (PET-MAD or PET-OMat) where that lies near the starting structure, and from the starting structure too where the guess goes far. A few collinear magnetic orders are tried wherever a moment survives, and the relaxation keeps the starting symmetry unless such an order lowers it. All this is at 0 K, for perfectly ordered crystals, without zero-point energy, spin–orbit coupling, a Hubbard U or long-range dispersion forces. VASP gives the energies, forces and stresses, and our own optimiser moves the atoms and the cell, with the stress corrected for the finite cutoff.", "caveats": ["r²SCAN puts Eu's filled 4f levels too high, which narrows the gap of a compound of divalent Eu or closes it, and its volume can be 5% too small. It also binds trivalent Eu too weakly, by about 0.6 eV for each Eu atom beyond its usual error, in our test against measurement.", "The ground state's runs didn't search the filling of the open d or f shell, so a state of lower energy, perhaps with a gap, may have been missed."]}, "notes": ["r²SCAN puts Eu's filled 4f levels too high, which narrows the gap of a compound of divalent Eu or closes it, and its volume can be 5% too small. It also binds trivalent Eu too weakly, by about 0.6 eV for each Eu atom beyond its usual error, in our test against measurement."], "caution": "Some of these results are doubtful; see the notes after them.", "structure": {"cell": {"a": 6.574, "b": 6.713, "c": 8.575, "beta": 107.3}, "sites": [["K", "2a", 0.2305, 0, 0.4341], ["Eu", "2a", 0.2663, 0.0298, 0.9448], ["Si", "2a", 0.282, 0.4816, 0.1807], ["S", "2a", 0.0856, 0.4322, 0.9379], ["S", "2a", 0.0898, 0.4784, 0.3374], ["S", "2a", 0.4838, 0.7536, 0.7718], ["S", "2a", 0.4655, 0.7462, 0.2067]], "relaxed_in": "r²SCAN", "starting_structure": "a measured one from the Crystallography Open Database", "before_relaxation": {"space_group": "P2_1", "cell": {"a": 6.426, "b": 6.582, "c": 8.566, "beta": 107.83}, "sites": [["K", "2a", 0.2251, 0, 0.434], ["Eu", "2a", 0.2701, 0.02, 0.9493], ["Si", "2a", 0.2835, 0.4871, 0.18], ["S", "2a", 0.0858, 0.441, 0.9343], ["S", "2a", 0.0884, 0.4863, 0.3355], ["S", "2a", 0.4795, 0.751, 0.7733], ["S", "2a", 0.4811, 0.7504, 0.2095]]}}, "values": {"volume_Å3_per_atom": 25.81, "density_g_per_cm3": 3.19, "formation_energy_eV_per_atom": -1.493, "cohesive_energy_eV_per_atom": 4.28, "band_gap_eV": 0.05, "least_direct_gap_eV": 0.07, "magnetic_order": "ferromagnetic", "net_spin_moment_μB_per_formula_unit": 6.0, "largest_atomic_spin_moment_μB": 6.35}, "measured": ["Measured at 170 K: a = 6.426 Å, b = 6.582 Å, c = 8.566 Å and β = 107.83° (Evenson and Dorhout, Inorganic Chemistry, 2001; COD 4319634). The relaxed volume is 4.8% larger. In the measured cell, the relaxed fractional coordinates put every atom within 0.10 Å of its measured place."], "notes_on_the_results": {"notes": ["Relaxed KEuSiS₄: space group P2_1, 14 atoms in the primitive cell, 25.81 Å³ per atom, 3.19 g/cm³", "Neighbours: K has 8 S at 3.28 to 3.65 Å [1 more S at 4.31 Å]. Eu has 7 S at 2.84 to 2.99 Å. Si has 4 S (1 at 2.10 and 3 at 2.12 Å) [SiS₄ tetrahedron, angles 103 to 114°]. S1 has 1 Si at 2.12 Å, 2 Eu at 2.86 and 2.95 Å and 1 K at 3.28 Å. S2 has 1 Si at 2.10 Å, 1 Eu at 2.84 Å and 3 K (1 at 3.28, 1 at 3.38 and 1 at 3.65 Å). S3 and S4 have 1 Si at 2.12 Å, 2 Eu at 2.88 to 2.99 Å and 2 K at 3.30 to 3.54 Å. The shortest Eu–Si distance is 3.46 Å and K–Si 3.86 Å.", "Formation energy: −1.493 eV per atom, from bcc K (space group Im-3m), distorted bcc Eu (space group Cmme, antiferromagnetic in r²SCAN), Si (space group Fd-3m) and orthorhombic S₈ (space group Fddd).", "A moment of about 6 μB marks Eu as trivalent, or nearly so. The real trivalent ion has no moment in its ground state, since its orbital moment, which is left out here, cancels its spin. r²SCAN also puts its one empty majority-spin 4f level at or just above the Fermi level, which closes any real gap or makes it far too narrow.", "Magnetism: undecided, since the lowest states are too close to rank with confidence. One has opposed spins and no net moment, and the results here are for another, which is ferromagnetic, with a net moment of 6.00 μB per formula unit (μ₀M = 0.387 T). The moments within atomic spheres, whose radii are about 0.4 of each atom's shortest bond and so grow with it, are Eu 6.35, S1 −0.08, S2 −0.06, S3 −0.06, S4 −0.07 μB.", "This is the lowest state found from ten collinear starts. On the structure relaxed from parallel spins, rougher runs with fewer k-points give the states these energies in meV per Eu, by the share of Eu–Eu pairs that are opposed: none at 4.46 Å, none at 5.14 Å, none at 6.57 Å and all at 8.11 Å, −0.1; parallel, 0; half at 4.46 Å, half at 5.14 Å, none at 6.57 Å and half at 8.11 Å, +3.0; half at 4.46 Å, half at 5.14 Å, all at 6.57 Å and half at 8.11 Å, +5.5; all at 4.46 Å, all at 5.14 Å, none at 6.57 Å and none at 8.11 Å, +6.7. With the full k-points, and relaxed only where that promised a gain, the best other state lies 0.1 meV per Eu higher. The list leaves out further states, from +5.7 up.", "Band gap (r²SCAN): 0.05 eV, indirect, from Γ to a point near k = (0, 0.3, 0.5). Both edges belong to the majority spin. The least direct gap within one spin is 0.07 eV, at the zone-boundary point k = (0, 0, 0.5). Here k is in the reciprocal axes of the conventional cell."], "on_the_method": {"caveats": ["A moment of about 6 μB marks Eu as trivalent, or nearly so. The real trivalent ion has no moment in its ground state, since its orbital moment, which is left out here, cancels its spin. r²SCAN also puts its one empty majority-spin 4f level at or just above the Fermi level, which closes any real gap or makes it far too narrow."]}}, "run_times": {"this_calculation": ["VASP, r²SCAN single point (14 atoms, 18 k-points, spin-polarised, light settings): 6.2 min on 4 vCPUs (AMD EPYC).", "VASP, r²SCAN single point, 16 runs (spin-polarised): from 5.0 min (14 atoms, 72 k-points, light settings) to 29 min (28 atoms, 60 k-points) on 16 vCPUs, summing to 3.8 h.", "The learned potential PET-OMat, finite-difference Hessian to precondition DFT's relaxation (14 atoms): 11 s on 4 vCPUs (Intel Xeon).", "VASP, r²SCAN relaxation (14 atoms, 60 k-points, spin-polarised, 6 steps): 31 min on 16 vCPUs (Intel Xeon).", "VASP, r²SCAN single point with band energies (14 atoms, 120 k-points, bands at 181 k-points, spin-polarised): 27 min on 16 vCPUs (AMD EPYC).", "Together these used 77 vCPU-hours."]}}